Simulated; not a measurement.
{"material": "amorphous Si₆₄C₃₆ at 2.618 g/cm³", "family": "covalent amorphous films", "design": {"base": "Si", "second": "C", "second_percent": 36, "third": null, "third_percent": 0, "fourth": null, "fourth_percent": 0, "packing": 105}, "nominal_atomic_percent": {"C": 36.0, "Si": 64.0}, "method": "One cell of this glass, which learned potentials quenched from the melt and DFT then relaxed. One cell's values scatter about the glass's. Springs hindered gas molecules from forming while it was hot, and where there is Si they also hinder any O from bonding to C or H. The density is an input. So fast a quench leaves far more dangling bonds than a real film has, and the composition may really crystallise or unmix. VASP then calculated the cells in r²SCAN+rVV10 at one k-point, without spin. A cell counts as relaxed if no force is over 0.15 eV/Å. A learned potential proposes how the ions follow a strain or a field, and directions in which it slides are pinned. That can leave one cell's modulus a fifth too high. The moduli are Voigt's averages, an upper bound. Neighbours are counted within 0.4 Å of the sum of their covalent radii but not across four-membered rings, and their means are over the atoms other than hydrogen. The mean bond length averages each kind of bond's median, and leaves out bonds to hydrogen. The formation energy is from the elements' crystals and molecules, whose runs had their own cutoff and k-meshes, with no correction. The electrons' responses are plain r²SCAN's. The spectrum is of independent electrons on a finer mesh, with the empty bands raised by HSE06's shift. The index is at 633 nm, from ε∞ in a finite field, with that spectrum's dispersion. A defect's absorption can pull a cell's index below √ε∞.", "check_against_measurements": {"summary": "Against measurements on deposited films, at their measured densities, this method's mean error, and its root-mean-square error in a change, were: Young's modulus 15% high and 31% (9 cases, and 4 with no value); index 31% high and 76% (10 cases, and 7 with no value); dielectric constant κ 4% low and 23% (13 cases, and 1 with no value). Over amorphous materials of all sorts, they were 1% high and 2% for 50 bond lengths, and 1% high and 13% for 53 coordination numbers. The index did no better than predicting no change. No formation energy or thermal conductivity was compared.", "properties": {"Young's modulus": {"bar": "missed, with an error in a change of 31%, against a bar of 22% and 143% for predicting no change", "least_change_taken_as_resolved": "37%"}, "dielectric constant κ": {"bar": "missed, with an error in a change of 23%, against a bar of 15% and 40% for predicting no change", "least_change_taken_as_resolved": "27%"}, "mean bond length": {"bar": "missed, with an error in a change of 2.7% among films, against a bar of 2% and 22% for predicting no change", "least_change_taken_as_resolved": "4%"}, "mean coordination number": {"bar": "missed, with an error in a change of 13% (15% among films), against a bar of 10% and 69% for predicting no change", "least_change_taken_as_resolved": "17%"}}, "failed": {"refractive index": "an error in a change of 76%, against a bar of 3.5% and 18% for predicting no change"}}, "atoms_in_the_cell": {"C": 36, "Si": 64}, "density_g_per_cm3": 2.618, "youngs_modulus_gpa": 196.841, "mean_coordination": 3.94, "mean_bond_length_angstrom": 2.058, "formation_energy_ev_per_atom": 0.26, "pressure_gpa": -5.824, "bulk_modulus_gpa": 98.085, "shear_modulus_gpa": 84.443, "hse06_gap_between_levels_at_gamma_ev": 0.514, "failures": ["It gave no response to a field. Its ε∞ was very uneven or far too large, as a level in the gap can make it, and is left out."], "structure_from_the_learned_potential": {"cubic_cell_side_angstrom": 11.225, "positions_angstrom": {"C": [[7.609, 6.036, 1.516], [9.392, 7.695, 10.812], [9.586, 9.723, 1.88], [2.816, 2.055, 1.808], [6.638, 5.915, 10.13], [1.823, 7.316, 3.982], [5.092, 4.197, 1.59], [6.197, 10.921, 11.161], [3.763, 6.783, 0.004], [3.291, 1.964, 7.769], [1.94, 5.087, 1.599], [7.128, 0.513, 10.312], [0.985, 11.04, 2.255], [10.395, 3.94, 0.684], [2.168, 8.261, 9.034], [4.309, 10.621, 8.886], [4.655, 2.068, 10.567], [0.78, 5.747, 10.107], [4.532, 6.483, 2.98], [0.232, 0.869, 1.321], [4.199, 6.509, 6.498], [5.407, 6.953, 5.798], [3.555, 9.176, 1.983], [7.148, 8.294, 3.757], [10.403, 6.686, 2.539], [6.666, 4.714, 7.202], [9.402, 4.991, 9.175], [1.044, 8.074, 0.855], [4.185, 9.368, 4.628], [4.024, 4.638, 9.035], [9.773, 1.943, 9.334], [10.128, 6.983, 4.069], [1.65, 2.796, 10.376], [7.587, 3.172, 0.029], [1.686, 10.617, 7.266], [2.519, 10.932, 10.911]], "Si": [[6.907, 2.838, 7.577], [8.946, 0.246, 9.967], [7.634, 7.199, 11.189], [7.975, 1.843, 1.461], [2.331, 0.81, 3.19], [0.065, 4.666, 8.544], [0.41, 8.059, 8.273], [6.317, 9.097, 10.772], [3.478, 8.021, 3.491], [6.209, 0.243, 1.831], [4.229, 10.557, 3.147], [4.731, 4.855, 7.382], [6.666, 5.603, 5.494], [4.781, 5.969, 9.907], [2.435, 6.117, 5.445], [5.994, 1.445, 5.889], [10.916, 2.614, 2.023], [6.68, 4.711, 0.563], [3.667, 7.938, 7.733], [6.32, 7.159, 2.439], [9.582, 8.897, 9.239], [8.337, 7.742, 7.39], [0.606, 6.156, 6.894], [9.036, 2.895, 3.35], [9.268, 3.494, 10.425], [9.745, 0.141, 0.9], [5.496, 9.209, 8.612], [8.405, 7.206, 4.885], [2.486, 10.132, 9.079], [5.067, 4.767, 3.592], [1.847, 3.496, 2.581], [10.835, 10.21, 3.253], [1.979, 9.746, 1.155], [9.146, 0.255, 4.31], [3.387, 2.963, 9.424], [1.09, 6.672, 2.293], [4.132, 2.867, 6.339], [9.141, 2.031, 7.475], [10.314, 6.441, 9.894], [9.35, 5.161, 2.002], [7.952, 9.913, 2.973], [10.359, 5.529, 5.313], [1.968, 7.184, 10.57], [6.481, 2.221, 9.96], [10.19, 3.159, 5.409], [7.06, 9.656, 6.901], [1.776, 1.35, 0.328], [9.145, 10.997, 6.591], [7.694, 5.655, 8.492], [4.691, 8.216, 0.849], [1.626, 1.282, 7.262], [0.382, 2.369, 8.985], [0.259, 8.342, 4.548], [0.936, 4.379, 0.095], [3.757, 5.583, 1.456], [4.419, 0.192, 10.521], [10.328, 8.14, 1.16], [0.114, 9.7, 6.663], [4.547, 2.435, 1.192], [3.367, 9.902, 6.312], [2.854, 3.941, 4.659], [4.45, 0.476, 7.377], [1.205, 2.129, 5.07], [5.849, 8.631, 5.136]]}}, "structure_relaxed_by_dft": {"cubic_cell_side_angstrom": 11.225, "positions_angstrom": {"C": [[7.585, 6.057, 1.496], [9.401, 7.657, 10.823], [9.597, 9.708, 1.879], [2.786, 2.052, 1.798], [6.635, 5.931, 10.112], [1.841, 7.304, 4.002], [5.065, 4.238, 1.534], [6.235, 10.917, 11.192], [3.76, 6.788, 0.004], [3.268, 1.963, 7.762], [1.923, 5.088, 1.609], [7.148, 0.518, 10.291], [0.988, 11.03, 2.257], [10.397, 3.958, 0.678], [2.213, 8.258, 9.012], [4.335, 10.627, 8.889], [4.649, 2.05, 10.569], [0.803, 5.747, 10.081], [4.514, 6.485, 2.984], [0.196, 0.882, 1.342], [4.156, 6.515, 6.501], [5.384, 6.939, 5.748], [3.561, 9.192, 1.974], [7.123, 8.301, 3.734], [10.41, 6.676, 2.551], [6.657, 4.719, 7.197], [9.403, 4.965, 9.174], [1.053, 8.061, 0.852], [4.187, 9.409, 4.625], [4.04, 4.614, 9.049], [9.768, 1.953, 9.344], [10.115, 6.993, 4.077], [1.642, 2.791, 10.382], [7.573, 3.156, 0.044], [1.678, 10.621, 7.26], [2.495, 10.925, 10.901]], "Si": [[6.89, 2.844, 7.579], [8.949, 0.294, 9.992], [7.634, 7.208, 11.167], [7.957, 1.882, 1.555], [2.336, 0.798, 3.183], [0.08, 4.659, 8.532], [0.472, 8.036, 8.24], [6.305, 9.097, 10.751], [3.48, 8.044, 3.494], [6.354, 0.084, 1.89], [4.254, 10.581, 3.113], [4.717, 4.858, 7.375], [6.673, 5.621, 5.488], [4.777, 5.933, 9.949], [2.479, 6.095, 5.432], [6.001, 1.428, 5.899], [10.886, 2.64, 2.045], [6.677, 4.719, 0.532], [3.702, 7.954, 7.73], [6.285, 7.169, 2.428], [9.683, 8.793, 9.229], [8.403, 7.699, 7.382], [0.664, 6.124, 6.894], [9.013, 3.14, 3.321], [9.261, 3.492, 10.439], [9.703, 0.151, 0.948], [5.536, 9.215, 8.585], [8.366, 7.222, 4.832], [2.489, 10.143, 9.079], [5.092, 4.781, 3.574], [1.83, 3.503, 2.607], [10.865, 10.166, 3.255], [1.974, 9.741, 1.144], [9.215, 0.168, 4.349], [3.363, 2.947, 9.417], [1.087, 6.676, 2.298], [4.147, 2.841, 6.337], [9.101, 2.011, 7.492], [10.31, 6.383, 9.946], [9.329, 5.199, 1.986], [7.999, 9.882, 3.011], [10.263, 5.586, 5.438], [1.986, 7.198, 10.56], [6.476, 2.226, 9.946], [10.091, 3.155, 5.413], [7.114, 9.614, 6.881], [1.732, 1.335, 0.321], [9.142, 10.967, 6.628], [7.696, 5.65, 8.488], [4.697, 8.216, 0.857], [1.604, 1.282, 7.238], [0.375, 2.37, 8.982], [0.274, 8.342, 4.555], [0.924, 4.389, 0.084], [3.727, 5.605, 1.46], [4.427, 0.165, 10.541], [10.334, 8.132, 1.165], [0.096, 9.685, 6.668], [4.4, 2.586, 1.092], [3.384, 9.934, 6.323], [2.884, 3.918, 4.653], [4.456, 0.489, 7.386], [1.2, 2.141, 5.051], [5.844, 8.638, 5.14]]}}, "run_times": ["melt and quenches on learned NEPs in LAMMPS, and an anneal on PET-MAD-S 1.6, 6 runs (100 atoms): 3,232 to 4,983 s each on 4 vCPUs (AMD EPYC).", "r²SCAN+rVV10 relaxation in VASP, 6 runs (100 atoms): 273 to 823 s each on 16 vCPUs (AMD EPYC).", "r²SCAN response to a field in VASP, 3 runs (100 atoms): 1,161 to 1,944 s each on 16 vCPUs (AMD EPYC).", "r²SCAN+rVV10 force constants in VASP, 3 runs (100 atoms): 406 to 523 s each on 16 vCPUs (AMD EPYC).", "r²SCAN+rVV10 elastic constants in VASP, 6 runs (100 atoms): 728 to 2,220 s each on 16 vCPUs (AMD EPYC, Intel Xeon).", "HSE06 levels in VASP, 4 runs (100 atoms): 61 to 176 s each on 16 vCPUs (AMD EPYC).", "r²SCAN optical spectrum in VASP, 4 runs (100 atoms): 308 to 465 s each on 16 vCPUs (AMD EPYC).", "r²SCAN response to a field in VASP, with no result: 61 s on 16 vCPUs (AMD EPYC)."]}